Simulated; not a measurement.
{"formula": "Zr3TaSi2", "space_group": "Fmm2", "property": "relaxed structure and formation energy", "method": {"name": "r²SCAN", "program": "dft", "known_error": "On alloys and other crystals with few anions or none in our tests, it missed measured formation enthalpies by 0.05 eV per atom and volumes by 1.5% on average. Its competing phases and elements may have used any of our builds. Put on one zero, their energies agreed within 0.13 meV per atom in nine of ten, but about one magnetic run in fifty ended in another state."}, "notes": ["A learned potential took the relaxation's first steps, and DFT finished it. No distortion of lower symmetry was looked for, except any that an order of spins or orbitals brings, so the crystal may be unstable against one.", "The values with spin–orbit coupling rest on a further run, with no atom moved. All the others leave it out.", "The hull is built from a list of measured and predicted phases of these elements, in the same method. Most of those were relaxed by a learned potential and then loosely by DFT, which in a few left the potential's cell as it was.", "In our tests the cohesive energies of 22 transition metals missed by 0.4 eV per atom on average, and a compound carries its elements' errors in proportion.", "The states at the Fermi level are averaged over about 0.1 eV.", "A label such as Zr1 counts that element's sites, in the structure's order.", "The formation energy is relative to ω-Zr (lower in r²SCAN than its usual form), bcc Ta and diamond Si.", "Our list of phases has no other structure of this formula, so none was compared."], "structure": {"cell": {"a": 5.24, "b": 9.051, "c": 9.288}, "sites": [["Zr", "4a", 0, 0, 0], ["Zr", "8c", 0, 0.1582, 0.3432], ["Ta", "4a", 0, 0, 0.6843], ["Si", "8b", 0.25, 0.25, 0.0957]], "relaxed_in": "r²SCAN", "before_relaxation": {"source": "a calculated one from the Open Quantum Materials Database", "space_group": "Fmm2", "cell": {"a": 5.257, "b": 9.078, "c": 9.301}, "sites": [["Zr", "4a", 0, 0, 0], ["Zr", "8c", 0, 0.1588, 0.343], ["Ta", "4a", 0, 0, 0.6844], ["Si", "8b", 0.25, 0.25, 0.0958]]}}, "values": {"formation_energy_eV_per_atom": -0.76, "energy_above_hull_meV_per_atom": 44, "cohesive_energy_eV_per_atom": 6.49, "band_gap_eV": 0.0, "states_at_fermi_level_per_eV_per_atom": 0.41, "unenhanced_sommerfeld_coefficient_mJ_per_K2_per_mol_of_atoms": 0.96, "density_g_per_cm3": 7.7, "volume_Å3_per_atom": 18.35, "magnetic_order": "none", "formation_energy_with_spin_orbit_eV_per_atom": -0.76, "band_gap_with_spin_orbit_eV": 0.0, "states_at_fermi_level_with_spin_orbit_per_eV_per_atom": 0.4, "dimensions_of_bonding": 3, "is_polar": true, "nearest_neighbours_Å": {"Si–Si": 2.62, "Ta–Si": 2.74, "Zr–Si": 2.76}, "neighbours": {"Zr1": "4 Si at 2.76 Å, 3 Ta (1 at 2.93 and 2 at 3.13 Å) and 8 Zr (4 at 3.32, 2 at 3.42 and 2 at 3.49 Å)", "Zr2": "4 Si (2 at 2.77 and 2 at 2.81 Å), 7 Zr at 2.86 to 3.49 Å and 4 Ta (2 at 3.33, 1 at 3.43 and 1 at 3.48 Å)", "Ta": "4 Si at 2.74 Å and 11 Zr at 2.93 to 3.48 Å", "Si": "2 Si at 2.62 Å, 2 Ta at 2.74 Å and 6 Zr (2 at 2.76, 2 at 2.77 and 2 at 2.81 Å)"}, "lowest_mixture_of_other_formulas": [{"formula": "Zr2Si", "space_group": "I4/mcm", "share_of_atoms": 0.5, "formation_energy_eV_per_atom": -0.827, "structure_is_from": "the Materials Project"}, {"formula": "ZrTaSi", "space_group": "Pnma", "share_of_atoms": 0.5, "formation_energy_eV_per_atom": -0.781, "structure_is_from": "OQMD"}], "energy_above_that_mixture_meV_per_atom": 44}, "notes_on_the_results": {"notes": ["The relaxed crystal is itself among the listed phases, one from OQMD.", "No lower state came from starting with parallel spins."]}, "run_times": {"relaxation_and_ground_state": ["The learned potential PET-MAD, first guess at the structure, which DFT may not use (6 atoms): 9 s on 4 vCPUs (Intel Xeon).", "r²SCAN single point, 5 runs (6 atoms): from 8 s (288 k-points, light settings) to 39 s (864 k-points) on 4 vCPUs, summing to 88 s.", "r²SCAN relaxation (6 atoms, 7×7×7 k-mesh, 7 steps): 20 s on 4 vCPUs (Intel Xeon 6975P-C).", "r²SCAN single point with band energies (6 atoms, 432 k-points, bands at 313 k-points): 19 s on 4 vCPUs (AMD EPYC).", "r²SCAN single point with density of states (6 atoms, 6×6×6 k-mesh, 12×12×12 k-mesh for the density of states): 13 s on 4 vCPUs (AMD EPYC 9R45).", "r²SCAN+SOC single point with density of states (6 atoms, 6×6×6 k-mesh, 12×12×12 k-mesh for the density of states): 3 s on one H100 GPU.", "Together these used 9.9 vCPU-minutes and 3 s of an H100."]}}